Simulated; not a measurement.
{"formula": "Zr3RhIrIn3", "space_group": "P-6", "property": "electron–phonon coupling and superconductivity", "method": {"name": "Harmonic phonons and their coupling to the electrons by linear response in r²SCAN, without spin–orbit coupling, and then the isotropic Eliashberg equations, with an assumed μ* of 0.13, the conventional value (arXiv:cond-mat/9604124), which we take at the phonons' root mean square energy", "program": "dft", "known_error": "In our tests on 39 superconductors it gave 0.3 to 5.5 times the measured transition temperature, and typically 1.3 times, on 20 its λ was typically 1.5 times the value inferred from experiment, and a few metals that hardly superconduct, or don't, got transitions of up to 12 K."}, "notes": ["The mesh of phonons stands for a supercell 13 Å wide. The electrons' smearing of 0.4 eV, with which the phonons were calculated, can hide a weak charge-density wave. For the sums over the Fermi surface, the phonons and their coupling were interpolated onto a much denser mesh.", "Spin–orbit coupling is left out, which may matter with Ir.", "A transition temperature of zero means that none was found down to 0.1 K."], "structure": {"cell": {"a": 7.469, "c": 3.33}, "sites": [["Zr", "3j", 0.0911, 0.3353, 0], ["Rh", "1b", 0, 0, 0.5], ["Ir", "1d", "1/3", "2/3", 0.5], ["In", "3k", 0.4332, 0.3304, 0.5]], "relaxed_in": "r²SCAN", "starting_structure": "a calculated one from the Open Quantum Materials Database"}, "values": {"electron_phonon_coupling_lambda": 0.27, "lambda_by_the_element_that_moves": {"Zr": 0.09, "Rh": 0.03, "Ir": 0.04, "In": 0.11}, "three_lowest_branches_share_of_lambda_percent": 22, "most_strongly_coupled_share_of_the_zone_that_gives_half_of_lambda_percent": 39, "superconducting_temperature_K": 0.0, "superconducting_temperature_at_other_mu_star_K": {"0.10": 0, "0.16": 0}, "superconducting_temperature_anisotropic_K": 0.0, "sommerfeld_coefficient_with_phonon_enhancement_mJ_per_K2_per_mol_of_formula_units": 8.1, "states_of_both_spins_at_fermi_level_per_eV_per_atom": 0.34, "plasma_energy_eV": 3.4, "root_mean_square_fermi_speed_1e6_m_per_s": 0.52, "coupling_weighted_logarithmic_mean_phonon_energy_meV": 14, "coupling_weighted_root_mean_square_phonon_energy_meV": 16, "lambda_times_mean_square_phonon_energy_meV2": 68, "phonon_energy_below_which_half_of_lambda_lies_meV": 14, "highest_phonon_energy_meV": 30}, "ground_state": {"method": "r²SCAN", "program": "dft", "energy_above_hull_meV_per_atom": 0, "magnetic_order": "none"}, "notes_on_the_results": {"notes": ["With an eighth of the points on the mesh for the Fermi surface, λ comes out 2% higher. The full mesh's density of states is within 3% of the converged one. The phonons' own mesh wasn't refined."]}, "run_times": {"this_property": ["r²SCAN single point, 2 runs (8 atoms): 13 s (63 k-points) and 42 s (735 k-points) on 4 vCPUs (Intel Xeon).", "r²SCAN relaxation (8 atoms, 275 k-points, 5 steps): 9 s on 16 vCPUs (AMD EPYC).", "r²SCAN DFPT electron–phonon coupling with its ground state, Boltzmann resistivity and Eliashberg equations (8 atoms, 432 k-points, 16-point q-mesh, 3,456-point fine k- and q-mesh): 13 min on 60 vCPUs (Intel Xeon).", "Together these used 13 vCPU-hours."]}}